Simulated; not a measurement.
{"formula": "Sc3MgN", "space_group": "Pm", "property": "orbital make-up of the electronic states", "method": {"name": "r²SCAN, with Löwdin's projections of the states", "program": "our DFT code", "known_error": "In our tests on 61 crystals, our DFT code and VASP agreed within 0.05 eV on a centre and 1 point on a share nine times in ten, but another choice of orbitals often changes a share by 10 to 60% of itself, and typically moves a centre by 0.1 eV, or by 0.3 for an early metal's d and 0.7 for a metal's p."}, "notes": ["Our DFT code projects the states on free atoms' orbitals, made orthogonal by Löwdin's method, and our own script averages over energy, so counts and shares are approximate.", "A shell's centre is the mean energy of the middle 80% of its filled states, over all its element's atoms, and its marks are the means around their 10% and 90% points. Its count includes its share of the bonds, so a formally empty shell has one too.", "What a shell has below the lowest energy that is counted, as in the 2s bands of N, O and F, is left out, so its count can be short.", "Energies are from the Fermi level, and states are counted down to −12 eV. A shell may have gaps between its marks, so its centre is a mean and needn't be a level. Weight in a distant band can pull a mark far out, and the centre too.", "Densities of states are of both spins, and are converged to about 5%, except beside narrow peaks and in dips. Those at the Fermi level are averaged over about 0.1 eV, so beside a steep edge they take in its tail.", "The rest of the states lies in shells that aren't named, such as most elements' outer s, or in no orbital, as between the atoms. Most metals' empty p shells aren't projected on, so their neighbours' counts and shares take in part of that weight.", "The d shell of Sc is wide enough to take in part of the neighbours' states, so its weight in the filled states and at the Fermi level can be too high."], "caution": "The crystal's structure or ground state is in some doubt; see the notes after the results.", "structure": {"cell": {"a": 5.567, "b": 3.221, "c": 10.771, "beta": 100.17}, "sites": [["Sc", "1a", 0, 0, 0], ["Sc", "1a", 0.149, 0, 0.4948], ["Sc", "1a", 0.4136, 0, 0.2331], ["Sc", "1a", 0.5745, 0, 0.7363], ["Sc", "1b", 0.5076, 0.5, 0.0032], ["Sc", "1b", 0.9181, 0.5, 0.2316], ["Mg", "1b", 0.0824, 0.5, 0.7449], ["Mg", "1b", 0.6445, 0.5, 0.487], ["N", "1a", 0.7115, 0, 0.1169], ["N", "1b", 0.2067, 0.5, 0.1114]], "relaxed_in": "r²SCAN", "starting_structure": "a calculated one from the Alexandria database"}, "values": {"filled_shells": {"Sc 3d": {"electrons_per_atom": 1.8, "centre_eV": -1.58, "lower_mark_eV": -4.5, "upper_mark_eV": -0.2}, "N 2p": {"electrons_per_atom": 4.2, "centre_eV": -4.28, "lower_mark_eV": -5.2, "upper_mark_eV": -3.4}}, "states_at_the_fermi_level_per_eV_per_atom": 0.59, "mean_states_per_eV_per_atom_in_ranges_from_the_fermi_level": {"−1.5 to 0 eV": 0.66, "−0.3 to 0 eV": 0.81, "0 to 0.3 eV": 0.68, "0 to 1.5 eV": 0.82}, "shares_at_the_fermi_level_percent": {"Sc 3d": 82, "N 2p": 1, "the rest": 16}, "states_at_the_fermi_level_per_eV_per_atom_of_its_element": {"Sc 3d": 0.81, "N 2p": 0.044}}, "ground_state": {"method": "r²SCAN", "program": "our DFT code", "energy_above_hull_meV_per_atom": 61, "magnetic_order": "ferrimagnetic", "kind_of_order_is_decided_in_this_method": false}, "notes_on_the_results": {"notes": ["Within 1.5 eV of the Fermi level the density of states, per eV and atom and averaged over about 0.1 eV, is highest (0.99) at +1.40 eV. Within 1.5 eV of the Fermi level it is lowest (0.36) at the lower end of that range.", "The remaining notes are on the crystal's structure and ground state.", "The crystal lies 61 meV per atom above another structure of this formula, one from Alexandria in space group Pm-3m.", "The magnetic order is undecided, since the lowest states are too close to rank with confidence. DFT often gives a metal weak moments that the real one lacks, so this one's may not be real."]}, "run_times": {"this_property": ["Our DFT code, r²SCAN single point with density of states, 2 runs (20 atoms, 840-point k-mesh for the density of states, spin-polarised): 12 min (168 k-points) and 23 min (450 k-points) on 16 vCPUs (AMD EPYC).", "Our DFT code, r²SCAN single point with density of states, 2 runs (20 atoms, 840-point k-mesh for the density of states, spin-polarised): 12 min (168 k-points) and 18 min (450 k-points) on 32 vCPUs.", "Our DFT code, r²SCAN single point with density of states, with its SCF unconverged (20 atoms, 450 k-points, 840-point k-mesh for the density of states, spin-polarised): 13 min on 16 vCPUs (AMD EPYC).", "Together these used 29 vCPU-hours."]}}